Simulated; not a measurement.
{"formula": "Ca3Mg4", "space_group": "P6_3/m", "property": "optical response and colour of a metal", "method": {"name": "r²SCAN", "program": "dft", "known_error": "In our tests on 21 metals, its reflectance near 633 nm missed the measured one by 4 percentage points in the median, but by 19 to 28 in copper, TiN and AuAl₂, and in an earlier test by 38 in VN."}, "notes": ["The spectrum is that of independent particles, without local fields or spin–orbit coupling. The free electrons' damping isn't calculated, but taken as 0.1 eV. The transitions between bands are smeared by 0.1 eV, and their lifetimes, which would smooth peaks and dips, are left out.", "A reflectance is a flat surface's at normal incidence, and the colour is that of its mirror reflection in daylight. They and ε are means over polarisations. The film is free-standing and has that mean ε, and the sunlight is AM1.5G. The sphere is far smaller than the wavelength, and a value for a range is a mean over photon energy.", "The lowest plasmon is taken as the first energy at which ε₁ rises through zero with an ε₂ under 2, or under 5 if that zero is sharp. The strongest peak of energy loss can lie far higher. Over 8 eV ε₁ often grazes zero, so the plasmon can be many eV wide, and another zero could have counted. Its energy hasn't been tested against measurement."], "values": {"unscreened_plasma_energy_of_free_electrons_eV": 3.65, "least_unscreened_plasma_energy_over_polarisations_eV": 3.57, "polarisation_of_plasmon_and_onset": "none, as they are those of the mean ε", "lowest_plasmon_eV": 9.69, "interband_onset_eV": null, "reflectance_percent": {"450 nm": 69, "550 nm": 80, "633 nm": 81, "650 nm": 81}, "permittivity_at_633_nm": {"ε1": -13, "ε2": 6.2}, "interband_ε2": {"0.5 eV": 125, "0.75 eV": 45, "1 eV": 25, "1.25 eV": 17, "1.5 eV": 11, "2 eV": 5.8, "3 eV": 3.1, "5 eV": 2.7}, "plasmonic_quality_−ε1/ε2_at_633_nm": 2.1, "colour_CIELAB": {"L*": 92, "a*": -2, "b*": 7, "C*": 8}, "sunlight_absorbed_by_an_opaque_piece_percent": 19, "daylight_through_a_10_nm_film_percent": 50, "width_of_hyperbolic_range_eV": 0.0, "absorption_of_a_small_sphere_in_water_um2_per_um3": {"400 to 700 nm": 39, "700 to 1350 nm": 2.8}, "mean_interband_ε2_from_800_to_2500_nm": 36}, "structure": {"cell": {"a": 9.505, "c": 5.461}, "sites": [["Ca", "6h", 0.4503, 0.0918, 0.25], ["Mg", "2c", "1/3", "2/3", 0.25], ["Mg", "6h", 0.046, 0.8293, 0.25]], "relaxed_in": "r²SCAN", "starting_structure": "a calculated one from the Open Quantum Materials Database"}, "ground_state": {"method": "r²SCAN", "program": "dft", "energy_above_hull_meV_per_atom": 97, "magnetic_order": "none"}, "notes_on_the_results": {"notes": ["The free electrons' plasma energy is 3.65 eV (3.6 across c and 3.8 along c). With the transitions between bands, the lowest plasmon lies at 9.69 eV, where the mean ε₁ rises through zero and ε₂, with the free electrons' part, is 0.12.", "The mean ε₂ of the transitions between bands is already over 1 at 0.3 eV, the lowest energy that is looked at, so no onset is given. A clear window, in which it stays under 1 just above the plasmon, is looked for only where the plasmon lies under 5 eV.", "At 633 nm, depending on the polarisation, it reflects 79% across c and 84% along c, a contrast of 4 points by the unrounded values.", "The absorption of a small sphere of it in water has no strong, clear peak between 0.5 and 5 eV, but rises to 147 μm² per μm³ by 5 eV. The sphere's plasmon needs ε₁ near −3.5 and a small ε₂."]}, "run_times": {"this_property": ["r²SCAN single point with independent-particle optics (14 atoms, 200 k-points, 217 bands, k·p interpolation between the k-points): 3.0 min on 4 vCPUs (Intel Xeon)."]}}